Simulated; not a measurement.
{"material": "P6₃/mmc Cr₂AlC(0001) on Cmcm YGe₃(001)", "family": "joints between two conductors", "design": {"substrate": "YGe3", "film": "Cr2AlC", "fit": 1}, "method": "One abrupt interface between two stoichiometric slabs in vacuum, at 0 K, with the film strained to the substrate. Indices are on the axes of each space group's standard setting. Each crystal was relaxed beforehand in r²SCAN+rVV10 in VASP. The learned potential PET-MAD ranked its faces and endings, and with D3 chose the arrangement, and but for magnetic metals and some other magnets set the film's thinning and inner displacements and each slab's far face, which DFT holds as they are. r²SCAN+rVV10 in our DFT code (PAW, 480 eV, dipole correction) relaxed up to 6 Å on each side of the interface, and the same atoms of each slab alone, for up to three pairs of endings. The values are those of the pair with the highest work of separation less the cost of its two cuts, which is the potential's less what the bare slabs gain in DFT.", "check_against_measurements": {"summary": "The works were compared with published values for 30 pairs. The 6 pairs of solid elements, whose values rest on estimated surface energies, were 0.27 J/m² off (root mean square), but the 24 of a metal on a carbide, nitride or boride, mostly measured as liquid drops and then raised by 28% (the median by which the solid metals' calculated surface energies exceed their liquids' measured surface tensions), were 1.3 J/m² too high on average, and their differences hardly beat predicting none (1.15 against 1.26 J/m²). The work functions of 41 faces, nearly all of elements, were 0.31 eV off, and 0.11 eV too low on average. Works between other compounds, and the distance, are unchecked. About a fifth of the library was added after this comparison: most of its magnets, ordered alloys and semimetals, every crystal of over 24 atoms, and those with Pr, Nd or a noble gas.", "properties": {"work of separation": {"bar": "missed, with an error in a change of 1.18 J/m², against a bar of 0.45 and 1.44 for predicting no change", "least_change_taken_as_resolved": "1.45 J/m²"}, "contact potential": {"bar": "missed, with an error in a change of 0.41 eV, against a bar of 0.30 and 0.82 for predicting no change", "least_change_taken_as_resolved": "0.45 eV"}}}, "warnings": ["Cr₂AlC is taken to have no magnetic order, and so has no spin here, whether or not r²SCAN would give it a moment.", "Nothing tests how far the two crystals would react in time, or whether this interface could be grown. Other faces, endings or oxygen contents can give very different values."], "substrate": {"formula": "YGe3", "space_group": "Cmcm", "lattice_lengths_A": [3.998, 21.045, 3.886], "face": "(001)", "cells_in_the_ending": 1, "outer_planes_before_relaxing": "YGe₃, YGe₃ at 1.9 Å", "on_the_relaxed_bare_face": "each element's outermost atom lies at a depth of 0.0 Å for Ge and 0.1 Å for Y", "bare_work_function_eV": 4.13}, "film": {"formula": "Cr2AlC", "space_group": "P6_3/mmc", "lattice_lengths_A": [2.824, 2.824, 12.603], "face": "(0001)", "cells_in_the_ending": 1, "outer_planes_before_relaxing": "Cr, C at 1.1 Å, Cr at 2.1 Å", "on_the_relaxed_bare_face": "each element's outermost atom lies at a depth of 0.0 Å for Cr, 1.0 Å for C and 4.2 Å for Al", "note": "The lattice lengths are the unstrained crystal's, and the bare levels the strained film's.", "bare_work_function_eV": 4.78}, "fit": "19 cells of Cr₂AlC(0001) on 3 of YGe₃(001), with [8-1-70] along [100], in 126.2 Å² and 224 atoms; the film is strained by −1.3% and −2.6% in the plane and +0.9% along its normal", "values": {"work_of_separation_J_per_m2": 3.4, "shortest_distance_across_A": 2.31, "contact_potential_eV": 0.65}, "standard_errors": {}, "definitions": {"work_of_separation_J_per_m2": "The energy to part the interface into two relaxed slabs, with the film still strained.", "shortest_distance_across_A": "The shortest distance between an atom of the substrate and one of the film.", "contact_potential_eV": "The film's work function less the substrate's, on the bare faces that join."}, "search": ["the learned potential PET-MAD, with D3's dispersion, relaxed 32 placings of 2 pairs of endings, and has a work of separation of 3.37 J/m² for this one", "YGe₃ ends, before relaxing and in one cell of its face, in YGe₃, YGe₃ at 1.9 Å", "Cr₂AlC ends, before relaxing and in one cell of its face, in Cr, C at 1.1 Å, Cr at 2.1 Å"], "other_endings": ["in the same DFT with Cr₂AlC ending in Al, Cr at 2.1 Å, which ranks 1.36 J/m² behind: contact potential +0.34 eV and work of separation 2.00 J/m², with a bare work function of 4.46 eV for Cr₂AlC and Al–Ge nearest across (its joined cell's furthest atom, of Ge, moved 0.54 Å)"], "bonding": "shortest distance across 2.31 Å (Cr–Ge, the film's atom first); contacts within 1.17 times their covalent radii and 0.7 Å of both atoms' shortest: Cr–Ge 21.4 per nm² at 2.31–2.93 Å, Cr–Y 4.0 per nm² at 2.60–3.05 Å", "structure": {"cell_A": [[-11.995, 0.0, 0.0], [-5.997, -10.523, 0.0], [0.0, 0.0, 36.0]], "symbols": "Y Ge Ge Ge Y Ge Ge Ge Y Ge Ge Ge Y Ge Ge Ge Y Ge Ge Ge Y Ge Ge Ge Y Ge Ge Ge Y Ge Ge Ge Y Ge Ge Ge Y Ge Ge Ge Y Ge Ge Ge Y Ge Ge Ge Y Ge Ge Ge Y Ge Ge Ge Y Ge Ge Ge Y Ge Ge Ge Y Ge Ge Ge Y Ge Ge Ge Al Cr C Cr Al Cr C Cr Al Cr C Cr Al Cr C Cr Al Cr C Cr Al Cr C Cr Al Cr C Cr Al Cr C Cr Al Cr C Cr Al Cr C Cr Al Cr C Cr Al Cr C Cr Al Cr C Cr Al Cr C Cr Al Cr C Cr Al Cr C Cr Al Cr C Cr Al Cr C Cr Al Cr C Cr Al Cr C Cr Al Cr C Cr Al Cr C Cr Al Cr C Cr Al Cr C Cr Al Cr C Cr Al Cr C Cr Al Cr C Cr Al Cr C Cr Al Cr C Cr Al Cr C Cr Al Cr C Cr Al Cr C Cr Al Cr C Cr Al Cr C Cr Al Cr C Cr Al Cr C Cr Al Cr C Cr Al Cr C Cr", "substrate_atoms": 72, "positions_from_the_learned_potential_A": [[-11.99, -1.66, 6.72], [-12.0, -9.98, 6.55], [-9.99, -3.86, 6.82], [-9.99, -6.26, 6.97], [-10.0, -8.76, 8.56], [-9.99, -0.71, 8.68], [-12.0, -6.53, 8.71], [-11.99, -4.05, 8.55], [-11.99, -1.76, 10.62], [-12.0, -9.73, 10.64], [-10.0, -4.0, 10.78], [-9.99, -6.47, 10.68], [-10.0, -8.77, 12.56], [-10.05, -0.85, 12.54], [-12.02, -6.52, 12.68], [-11.93, -4.05, 12.53], [-12.06, -1.83, 14.56], [-12.04, -9.74, 14.51], [-10.02, -4.01, 14.58], [-9.86, -6.45, 14.52], [-9.89, -8.8, 16.26], [-10.19, -1.05, 16.62], [-12.03, -6.77, 16.65], [-11.66, -4.14, 16.61], [-7.99, -1.66, 6.72], [-8.0, -9.98, 6.55], [-5.99, -3.86, 6.82], [-5.99, -6.26, 6.97], [-6.0, -8.76, 8.56], [-5.99, -0.71, 8.68], [-8.0, -6.53, 8.71], [-7.99, -4.05, 8.55], [-7.99, -1.76, 10.62], [-8.0, -9.73, 10.64], [-6.0, -4.0, 10.78], [-5.99, -6.47, 10.68], [-6.01, -8.75, 12.6], [-6.01, -0.81, 12.58], [-8.01, -6.5, 12.63], [-7.97, -4.04, 12.51], [-8.05, -1.75, 14.47], [-8.0, -9.89, 14.47], [-5.98, -3.9, 14.89], [-6.03, -6.37, 14.7], [-6.05, -8.85, 16.34], [-6.45, -0.49, 16.68], [-8.0, -6.36, 16.62], [-8.03, -3.63, 16.58], [-3.99, -1.66, 6.72], [-15.99, -9.98, 6.55], [-13.99, -3.86, 6.82], [-13.99, -6.26, 6.97], [-14.0, -8.76, 8.56], [-2.0, -0.71, 8.68], [-4.0, -6.53, 8.71], [-3.99, -4.05, 8.55], [-4.0, -1.76, 10.62], [-15.99, -9.73, 10.64], [-13.99, -4.0, 10.78], [-13.99, -6.47, 10.68], [-14.03, -8.76, 12.56], [-2.02, -0.88, 12.55], [-4.03, -6.51, 12.62], [-3.93, -4.03, 12.59], [-4.06, -1.72, 14.59], [-16.06, -9.93, 14.51], [-14.07, -3.99, 14.63], [-13.87, -6.42, 14.52], [-14.2, -8.68, 16.24], [-2.11, -0.8, 16.66], [-4.26, -6.55, 16.73], [-3.87, -3.88, 16.63], [-11.37, -4.28, 29.45], [-12.95, -4.09, 27.27], [-12.32, -5.57, 26.19], [-11.38, -4.27, 25.09], [-12.95, -4.08, 22.97], [-11.36, -4.26, 20.81], [-12.33, -5.56, 19.75], [-12.95, -4.09, 18.66], [-4.11, -3.72, 29.45], [-5.69, -3.54, 27.27], [-5.06, -5.01, 26.19], [-4.12, -3.72, 25.09], [-5.7, -3.53, 22.97], [-4.12, -3.7, 20.83], [-5.08, -5.0, 19.73], [-5.69, -3.54, 18.62], [-1.59, -2.62, 29.45], [-3.17, -2.43, 27.27], [-2.54, -3.91, 26.19], [-1.59, -2.61, 25.09], [-3.17, -2.43, 22.97], [-1.58, -2.61, 20.82], [-2.55, -3.88, 19.73], [-3.15, -2.42, 18.6], [-8.85, -3.17, 29.45], [-10.43, -2.98, 27.27], [-9.8, -4.46, 26.19], [-8.85, -3.17, 25.09], [-10.43, -2.99, 22.97], [-8.85, -3.17, 20.8], [-9.8, -4.46, 19.67], [-10.43, -2.97, 18.6], [-6.32, -2.06, 29.45], [-7.9, -1.87, 27.27], [-7.27, -3.35, 26.19], [-6.33, -2.06, 25.09], [-7.91, -1.89, 22.97], [-6.32, -2.09, 20.84], [-7.28, -3.34, 19.7], [-7.91, -1.86, 18.56], [-3.8, -0.95, 29.45], [-5.38, -0.77, 27.27], [-4.75, -2.24, 26.19], [-3.8, -0.95, 25.09], [-5.39, -0.78, 22.98], [-3.8, -0.96, 20.85], [-4.73, -2.25, 19.69], [-5.37, -0.72, 18.73], [-11.06, -1.51, 29.45], [-12.64, -1.32, 27.27], [-12.01, -2.8, 26.19], [-11.06, -1.5, 25.09], [-12.64, -1.33, 22.99], [-11.05, -1.53, 20.85], [-12.0, -2.78, 19.68], [-12.64, -1.23, 18.61], [-8.53, -0.4, 29.45], [-10.11, -0.21, 27.27], [-9.48, -1.69, 26.19], [-8.54, -0.4, 25.09], [-10.12, -0.23, 23.0], [-8.54, -0.43, 20.9], [-9.47, -1.68, 19.73], [-10.11, -0.14, 18.75], [-12.0, -9.82, 29.45], [-13.58, -9.63, 27.27], [-6.96, -0.58, 26.19], [-12.01, -9.81, 25.09], [-13.6, -9.63, 23.0], [-12.0, -9.82, 20.92], [-6.95, -0.61, 19.81], [-13.56, -9.66, 18.79], [-9.48, -8.71, 29.45], [-11.06, -8.52, 27.27], [-10.43, -10.0, 26.19], [-9.49, -8.7, 25.09], [-11.08, -8.51, 23.0], [-9.52, -8.68, 20.9], [-10.42, -9.97, 19.78], [-11.14, -8.48, 18.71], [-7.27, -10.37, 29.45], [-8.85, -10.18, 27.27], [-2.22, -1.14, 26.19], [-7.28, -10.36, 25.09], [-8.87, -10.18, 22.99], [-7.28, -10.4, 20.94], [-2.2, -1.13, 19.77], [-8.8, -10.15, 18.72], [-16.74, -9.26, 29.45], [-6.32, -9.07, 27.27], [-11.69, -0.03, 26.19], [-16.75, -9.26, 25.09], [-6.34, -9.07, 23.01], [-16.72, -9.25, 20.97], [-11.68, -0.05, 19.85], [-6.32, -9.06, 18.94], [-14.21, -8.15, 29.45], [-15.79, -7.97, 27.27], [-15.16, -9.44, 26.19], [-14.22, -8.15, 25.09], [-15.81, -7.95, 23.01], [-14.24, -8.13, 20.94], [-15.15, -9.43, 19.86], [-15.82, -7.96, 18.73], [-11.69, -7.05, 29.45], [-13.27, -6.86, 27.27], [-12.64, -8.34, 26.19], [-11.7, -7.04, 25.09], [-13.28, -6.84, 22.99], [-11.69, -7.01, 20.89], [-12.66, -8.33, 19.86], [-13.29, -6.91, 18.76], [-6.95, -7.6, 29.45], [-8.53, -7.41, 27.27], [-7.9, -8.89, 26.19], [-6.96, -7.6, 25.09], [-8.56, -7.4, 23.0], [-6.98, -7.57, 20.97], [-7.92, -8.89, 19.9], [-8.48, -7.46, 18.72], [-4.43, -6.49, 29.45], [-6.01, -6.31, 27.27], [-5.38, -7.78, 26.19], [-4.43, -6.49, 25.09], [-6.02, -6.28, 23.0], [-4.43, -6.44, 20.91], [-5.37, -7.76, 19.9], [-6.02, -6.38, 18.71], [-13.9, -5.38, 29.45], [-3.48, -5.2, 27.27], [-14.85, -6.67, 26.19], [-13.9, -5.38, 25.09], [-3.49, -5.18, 22.98], [-13.92, -5.35, 20.87], [-14.87, -6.67, 19.82], [-3.52, -5.21, 18.67], [-9.16, -5.94, 29.45], [-10.74, -5.75, 27.27], [-10.11, -7.23, 26.19], [-9.17, -5.93, 25.09], [-10.76, -5.73, 22.98], [-9.2, -5.92, 20.84], [-10.13, -7.22, 19.73], [-10.81, -5.75, 18.6], [-6.64, -4.83, 29.45], [-8.22, -4.64, 27.27], [-7.59, -6.12, 26.19], [-6.64, -4.83, 25.09], [-8.23, -4.64, 22.96], [-6.65, -4.81, 20.85], [-7.59, -6.15, 19.83], [-8.18, -4.72, 18.67]], "relaxed_positions_A": [[-11.99, -1.66, 6.72], [-12.0, -9.98, 6.55], [-9.99, -3.86, 6.82], [-9.99, -6.26, 6.97], [-10.0, -8.76, 8.56], [-9.99, -0.71, 8.68], [-12.0, -6.53, 8.71], [-11.99, -4.05, 8.55], [-11.99, -1.76, 10.62], [-12.0, -9.73, 10.64], [-10.0, -4.0, 10.78], [-9.99, -6.47, 10.68], [-9.99, -8.78, 12.56], [-10.05, -0.86, 12.56], [-12.02, -6.55, 12.67], [-11.94, -4.07, 12.56], [-12.05, -1.87, 14.65], [-12.06, -9.75, 14.52], [-10.1, -4.04, 14.48], [-9.95, -6.49, 14.53], [-9.85, -8.84, 16.3], [-9.99, -1.05, 16.67], [-11.93, -6.8, 16.69], [-11.48, -4.16, 16.68], [-7.99, -1.66, 6.72], [-8.0, -9.98, 6.55], [-5.99, -3.86, 6.82], [-5.99, -6.26, 6.97], [-6.0, -8.76, 8.56], [-5.99, -0.71, 8.68], [-8.0, -6.53, 8.71], [-7.99, -4.05, 8.55], [-7.99, -1.76, 10.62], [-8.0, -9.73, 10.64], [-6.0, -4.0, 10.78], [-5.99, -6.47, 10.68], [-6.0, -8.75, 12.61], [-6.02, -0.81, 12.58], [-8.04, -6.55, 12.58], [-7.93, -4.09, 12.53], [-8.03, -1.79, 14.47], [-7.99, -9.93, 14.5], [-6.04, -3.95, 14.43], [-6.06, -6.4, 14.76], [-6.01, -8.87, 16.37], [-6.47, -0.43, 16.72], [-7.97, -6.3, 16.64], [-7.24, -3.56, 16.7], [-3.99, -1.66, 6.72], [-15.99, -9.98, 6.55], [-13.99, -3.86, 6.82], [-13.99, -6.26, 6.97], [-14.0, -8.76, 8.56], [-2.0, -0.71, 8.68], [-4.0, -6.53, 8.71], [-3.99, -4.05, 8.55], [-4.0, -1.76, 10.62], [-15.99, -9.73, 10.64], [-13.99, -4.0, 10.78], [-13.99, -6.47, 10.68], [-14.02, -8.78, 12.56], [-2.01, -0.87, 12.57], [-3.97, -6.54, 12.57], [-3.94, -4.06, 12.56], [-4.05, -1.75, 14.61], [-16.05, -9.99, 14.56], [-14.12, -3.98, 14.54], [-13.93, -6.42, 14.49], [-14.18, -8.61, 16.28], [-2.11, -0.82, 16.72], [-4.25, -6.5, 16.73], [-3.95, -3.79, 16.71], [-11.38, -4.22, 29.43], [-12.96, -4.04, 27.25], [-12.33, -5.51, 26.17], [-11.39, -4.22, 25.07], [-12.96, -4.03, 22.96], [-11.37, -4.2, 20.82], [-12.33, -5.5, 19.77], [-12.95, -4.04, 18.68], [-4.12, -3.67, 29.43], [-5.7, -3.48, 27.25], [-5.07, -4.96, 26.17], [-4.13, -3.67, 25.07], [-5.7, -3.48, 22.97], [-4.12, -3.66, 20.85], [-5.09, -4.97, 19.76], [-5.69, -3.5, 18.68], [-1.59, -2.56, 29.43], [-3.17, -2.37, 27.25], [-2.55, -3.85, 26.17], [-1.6, -2.56, 25.07], [-3.17, -2.37, 22.96], [-1.58, -2.58, 20.84], [-2.55, -3.84, 19.73], [-3.16, -2.37, 18.64], [-8.85, -3.12, 29.43], [-10.43, -2.93, 27.25], [-9.81, -4.41, 26.17], [-8.86, -3.11, 25.07], [-10.43, -2.94, 22.97], [-8.87, -3.11, 20.8], [-9.8, -4.39, 19.67], [-10.45, -2.91, 18.62], [-6.33, -2.01, 29.43], [-7.91, -1.82, 27.25], [-7.28, -3.3, 26.17], [-6.34, -2.0, 25.07], [-7.92, -1.84, 22.96], [-6.33, -2.04, 20.85], [-7.29, -3.3, 19.72], [-7.89, -1.81, 18.57], [-3.8, -0.9, 29.43], [-5.38, -0.71, 27.25], [-4.75, -2.19, 26.17], [-3.81, -0.9, 25.07], [-5.4, -0.73, 22.97], [-3.81, -0.91, 20.88], [-4.74, -2.19, 19.73], [-5.37, -0.68, 18.76], [-11.06, -1.45, 29.43], [-12.64, -1.27, 27.25], [-12.01, -2.74, 26.17], [-11.07, -1.45, 25.07], [-12.65, -1.29, 22.98], [-11.05, -1.49, 20.86], [-12.01, -2.73, 19.69], [-12.65, -1.18, 18.69], [-8.54, -0.35, 29.43], [-10.12, -0.16, 27.25], [-9.49, -1.64, 26.17], [-8.54, -0.34, 25.07], [-10.12, -0.18, 22.98], [-8.54, -0.37, 20.88], [-9.47, -1.63, 19.73], [-10.13, -0.1, 18.77], [-12.01, -9.76, 29.43], [-13.59, -9.57, 27.25], [-6.96, -0.53, 26.17], [-12.02, -9.76, 25.07], [-13.61, -9.58, 22.98], [-12.0, -9.77, 20.91], [-6.94, -0.57, 19.82], [-13.55, -9.63, 18.78], [-9.48, -8.65, 29.43], [-11.07, -8.47, 27.25], [-10.44, -9.94, 26.17], [-9.49, -8.65, 25.07], [-11.09, -8.46, 22.99], [-9.53, -8.63, 20.89], [-10.43, -9.92, 19.78], [-11.13, -8.43, 18.72], [-7.27, -10.32, 29.43], [-8.86, -10.13, 27.25], [-2.23, -1.08, 26.17], [-7.28, -10.31, 25.07], [-8.89, -10.12, 22.99], [-7.29, -10.34, 20.95], [-2.21, -1.09, 19.81], [-8.81, -10.13, 18.76], [-16.74, -9.21, 29.43], [-6.33, -9.02, 27.25], [-11.7, 0.03, 26.17], [-16.75, -9.2, 25.07], [-6.34, -9.02, 23.0], [-16.72, -9.2, 20.96], [-11.69, 0.01, 19.87], [-6.35, -9.02, 18.94], [-14.22, -8.1, 29.43], [-15.8, -7.91, 27.25], [-15.17, -9.39, 26.17], [-14.23, -8.1, 25.07], [-15.81, -7.89, 23.0], [-14.23, -8.09, 20.91], [-15.15, -9.38, 19.82], [-15.83, -7.89, 18.75], [-11.69, -6.99, 29.43], [-13.27, -6.81, 27.25], [-12.65, -8.28, 26.17], [-11.7, -6.99, 25.07], [-13.29, -6.79, 22.97], [-11.69, -6.96, 20.88], [-12.66, -8.28, 19.83], [-13.28, -6.83, 18.76], [-6.96, -7.55, 29.43], [-8.54, -7.36, 27.25], [-7.91, -8.84, 26.17], [-6.97, -7.54, 25.07], [-8.58, -7.34, 22.98], [-6.99, -7.52, 20.96], [-7.93, -8.84, 19.9], [-8.48, -7.39, 18.74], [-4.43, -6.44, 29.43], [-6.01, -6.25, 27.25], [-5.39, -7.73, 26.17], [-4.44, -6.43, 25.07], [-6.03, -6.23, 22.99], [-4.43, -6.4, 20.91], [-5.38, -7.71, 19.9], [-6.02, -6.34, 18.73], [-13.9, -5.33, 29.43], [-3.49, -5.14, 27.25], [-14.86, -6.62, 26.17], [-13.91, -5.33, 25.07], [-3.49, -5.12, 22.98], [-13.92, -5.3, 20.86], [-14.87, -6.62, 19.8], [-3.53, -5.15, 18.69], [-9.17, -5.89, 29.43], [-10.75, -5.7, 27.25], [-10.12, -7.17, 26.17], [-9.18, -5.88, 25.07], [-10.76, -5.68, 22.97], [-9.21, -5.86, 20.83], [-10.12, -7.16, 19.73], [-10.8, -5.69, 18.64], [-6.64, -4.78, 29.43], [-8.22, -4.59, 27.25], [-7.6, -6.07, 26.17], [-6.65, -4.77, 25.07], [-8.24, -4.58, 22.95], [-6.65, -4.76, 20.85], [-7.59, -6.08, 19.82], [-8.18, -4.65, 18.65]], "largest_force_eV_per_A": 0.092}, "run_times": ["structure search with the learned potential PET-MAD and D3 (224 atoms): 389 s on 16 vCPUs (AMD EPYC).", "r²SCAN+rVV10 relaxation of a slab in our DFT code, 5 runs (72 to 224 atoms): 116 to 1,454 s each on 16 vCPUs (Intel Xeon).", "r²SCAN+rVV10 single point of a slab in our DFT code, 2 runs (224 atoms): 394 to 532 s each on 60 vCPUs (AMD EPYC).", "r²SCAN+rVV10 single point of a slab in our DFT code, 3 runs (72 to 152 atoms): 98 to 252 s each on 16 vCPUs (Intel Xeon)."]}